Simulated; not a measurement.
{"formula": "La3AmZr4O14", "space_group": "R-3m", "property": "band gap", "method": {"name": "HSE06, without phonons or spin–orbit coupling", "program": "our DFT code", "known_error": "We have no test on such magnets, and in our tests on four magnetic dioxides of actinides HSE06 missed the measured gap by 0.3 eV on average."}, "notes": ["The least direct gap is taken within one spin.", "With americium this gap may depend on the code: in our one test, of its diiodide, VASP's was 0.4 eV narrower than our DFT code's.", "HSE06's band edges were sought on its k-mesh, at points where the ground state's bands lie at or near their edges, and where its own levels pointed to a narrower gap. So a place that symmetry doesn't fix is usually taken from those bands, and is only rough.", "Spin–orbit coupling, which is left out, splits a partly filled f shell, and may change this gap markedly.", "Coordinates of k are in the reciprocal axes of the conventional cell.", "The remaining notes are on the crystal's structure and ground state.", "Nearly all the compounds of Am from which the hull is built are copies of like elements' compounds, so a missing competing phase is likelier than usual.", "A partly filled 5f shell has several states in r²SCAN, and a calculation can end in one that is up to 0.1 eV per atom above the lowest, with another gap and another ranking of the magnetic orders. In our tests against measurement, r²SCAN bound trivalent americium too weakly, by about 0.8 eV for each Am atom, and tetravalent by 0.4. So it can make americium divalent where it really isn't.", "The ground state's moments on americium are the spins alone, without the orbital moments that spin–orbit coupling brings. In trivalent americium, the usual kind, the orbital moment cancels the spin, so americium may really have no moment.", "r²SCAN puts the filled 5f levels of americium too high and the empty ones too low, so the real gap may be much wider than r²SCAN's, as it was by 1.5 to 2 eV in our tests of three dioxides.", "r²SCAN can choose the wrong magnetic order, or give one to a crystal that really has none."], "caution": "The crystal's structure or ground state is in some doubt; see the notes after the results.", "values": {"band_gap_eV": 3.48, "gap_type": "indirect", "valence_top_at": "near k = (0.19, 0.14, 0.05)", "conduction_bottom_at": "zone-boundary point k = (0, 0, 1.5)", "least_direct_gap_eV": 3.53, "least_direct_gap_at": "Γ", "band_gap_with_spin_orbit_eV": null}, "structure": {"cell": {"a": 7.62, "c": 18.666}, "sites": [["La", "9d", 0.5, 0, 0.5], ["Am", "3a", 0, 0, 0], ["Zr", "3b", 0, 0, 0.5], ["Zr", "9e", 0.5, 0, 0], ["O", "6c", 0, 0, 0.1222], ["O", "18h", 0.1381, 0.8619, 0.444], ["O", "18h", 0.1389, 0.8611, 0.694]], "relaxed_in": "r²SCAN", "starting_structure": "a guess, made by putting other elements into another crystal's structure, with its cell estimated from like compounds, by learned potentials and a fit to DFT's volumes"}, "ground_state": {"method": "r²SCAN", "program": "our DFT code", "energy_above_hull_meV_per_atom": 1, "band_gap_eV": 0.88, "band_gap_with_spin_orbit_eV": 0.76, "magnetic_order": "ferromagnetic", "kind_of_order_is_decided_in_this_method": false}, "notes_on_the_results": {"notes": ["Both edges belong to the majority spin.", "HSE06 with spin–orbit coupling isn't set up here for magnets. The change that the coupling makes in r²SCAN would leave a gap of 3.35 eV, but what it does to this partly filled shell there needn't hold in HSE06.", "The remaining notes are on the crystal's structure and ground state.", "The magnetic order is undecided, since the lowest states are too close to rank with confidence. The spins lie 7.6 Å or more apart and hardly couple, so they would be paramagnetic at all but the lowest temperatures."]}, "run_times": {"this_property": ["Our DFT code, HSE06 single point with band energies, 2 runs (22 atoms, 3×3×3 k-mesh, bands at 4 k-points, spin-polarised): 5.4 to 6.3 min each on 16 vCPUs (Intel Xeon).", "Our DFT code, PBEsol+U single point, 2 runs (22 atoms, 2×2×2 k-mesh, spin-polarised): 21 to 25 s each on 4 vCPUs (Intel Xeon).", "Our DFT code, PBEsol+U search for the lowest filling of the orbitals (22 atoms, 2×2×2 k-mesh, spin-polarised, light settings): 28 s on 4 vCPUs (Intel Xeon).", "Together these used 3.2 vCPU-hours."]}}